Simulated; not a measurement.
{"material": "amorphous SiO₂/largely crystalline HfO₂ with an oxide layer of 50% Ga and 50% Ti", "family": "dipole layers between amorphous silica and largely crystalline hafnia", "design": {"dopant": "Ga", "codopant": "Ti", "share": 50}, "added_cations_1e14_per_cm2": {"Ga": 3.63, "Ti": 3.63}, "method": "Learned potentials made this structure. NEP89 quenched the two films, and PET-MAD relaxed them, and then, with every mass set to 25 u, melted the middle of the stack at 5000 K, held it at 3200 K for 4.5 ps, cooled it to 1400 K in 9 ps and then to 100 K, and relaxed it. r²SCAN at 500 eV (PAW, Γ point, dipole correction) then relaxed it for up to 12 steps, towards 0.12 eV/Å. Atoms tagged 0 stayed where the potentials put them, and those tagged 2 moved as one body. The undoped stacks' and crystalline oxides' values were calculated beforehand in the DFT code, with the same PAW files. A threshold shift is the vacuum step of a blank, which is the same stack with a layer of HfO₂, less this stack's.", "check_against_measurements": "This method missed its check: for six elements, differences between mean shifts were 0.32 V off, where 0.25 was allowed and predicting no change gives 0.44. That supports a large change's direction, and not its size. The other quantities are unchecked. No measured shift was compared for Ga. Measured with Ti alone, in other stacks: about +0.25 V for 1 nm of its oxide (Maeng et al., Applied Physics Letters 96, 082905, 2010).", "limits": "There is no silicon channel, gate metal or fixed charge, and the layer was put at the interface by hand. The potentials have no explicit long-range electrostatics. PET-MAD's energies favour large dipoles more than r²SCAN's do, so it probably exaggerates differences between layers. The slab's free faces can set its gap. The melt's height is fixed by an assumed volume for each oxide, which the added thickness mostly repeats.", "note": "This is one small glass. Its step scatters from glass to glass by 0.6 to 1.2 V, depending on the layer, so only the mean of many is a prediction. A state's shares are as the DFT code divides it among the atoms, and another division would give other shares.", "zero_of_the_shifts": "The blank only adds HfO₂ to HfO₂, which should shift nothing, yet its vacuum step lies 0.26 ± 0.05 V from that of the stack with no layer, for an unknown cause. So the zero of these shifts is unsure by about that much, and those from the blank were mostly more negative than the measured ones.", "threshold_shift_of_all_cells_V": {"mean": 0.102, "standard_error": 0.063, "cells": 127, "mean_from_the_stack_with_no_layer": 0.364}, "r2SCAN": {"vacuum_step_hafnia_less_silica_eV": -1.94, "slab_gap_eV": 3.808, "highest_filled_state_shares": {"O": 0.95, "Si": 0.04, "Hf": 0.0, "Ga": 0.0, "Ti": 0.0}, "lowest_empty_state_shares": {"O": 0.24, "Si": 0.01, "Hf": 0.02, "Ga": 0.04, "Ti": 0.69}, "threshold_shift_V": 1.393, "largest_force_left_eV_per_angstrom": 0.081, "dopants": {"Ga": {"effective_coordination_number": 4.08, "oxygen_bond_angstrom": 1.872, "share_of_its_oxygens_on_Si": 0.36, "share_of_its_oxygens_on_Hf": 0.57}, "Ti": {"effective_coordination_number": 3.87, "oxygen_bond_angstrom": 1.829, "share_of_its_oxygens_on_Si": 0.5, "share_of_its_oxygens_on_Hf": 0.21}}, "Si_O_Si_bridges": 41, "oxygens_on_one_Si": 14, "O_O_bonds": 0}, "structure_from_the_learned_potentials": {"cell_angstrom": [10.5, 10.5, 29.0], "elements": "O O Si Si O O O O O Si O O O Si Si Si O O Si O Si O O Si O Si O Si O O O O O O O Si Si O Si O Si Si Si O O O Si Si O Si O O O O Si O O Si O O O O O O Si O O O O O Si O Hf O O O O Hf Hf Hf O O O O O Hf O Hf O Hf O O O O Hf Hf O O Hf O O O Hf Hf Hf O O O O Hf O O Hf O O Hf Hf O O O O O O O O Hf O Hf O O O O Hf O O O Hf Hf O Hf O O Hf O Ga O Ti O O O O O O O Ti O O O O Ga Ga Ti O Ti Ga O", "tags": "0101110001010011111010110011101101100000001000010100000110111011010100112212122211112121211122221212111212221122211211221221111211121221222112121111111111111111111111", "positions_angstrom": [[4.548, 9.423, 6.424], [9.671, 3.424, 9.568], [1.286, 8.733, 9.033], [0.722, 3.004, 9.689], [7.829, 1.978, 14.051], [6.396, 3.842, 12.511], [8.358, 1.677, 8.594], [8.595, 7.397, 7.888], [8.01, 4.345, 7.7], [4.957, 4.228, 11.921], [7.079, 8.586, 5.935], [1.134, 2.475, 11.136], [4.397, 6.359, 8.811], [4.321, 5.8, 7.315], [5.136, 6.728, 10.165], [4.58, 8.865, 13.466], [8.112, 8.284, 10.921], [5.558, 5.564, 14.939], [6.466, 6.962, 14.763], [0.946, 1.65, 8.576], [8.274, 7.146, 9.656], [2.76, 8.645, 8.346], [5.926, 1.291, 9.823], [1.155, 7.629, 15.966], [8.089, 6.135, 5.708], [7.242, 4.876, 6.355], [6.7, 6.701, 9.694], [4.432, 1.928, 9.922], [3.262, 8.077, 12.835], [6.336, 0.711, 5.452], [4.154, 7.958, 10.561], [1.706, 6.55, 11.282], [6.229, 2.314, 7.492], [5.847, 9.105, 12.432], [1.107, 2.006, 17.871], [0.662, 1.818, 6.966], [0.393, 9.435, 6.359], [3.767, 2.085, 8.426], [6.037, 2.273, 5.894], [2.039, 2.406, 6.39], [8.977, 3.139, 8.163], [6.831, 1.205, 8.492], [2.695, 7.899, 11.322], [0.237, 0.528, 6.06], [6.647, 10.227, 7.871], [4.456, 2.57, 5.753], [3.451, 2.866, 7.009], [7.43, 8.558, 12.433], [1.895, 8.942, 5.917], [0.573, 6.024, 10.166], [9.952, 2.892, 6.881], [6.951, 3.549, 5.383], [3.434, 4.455, 7.291], [9.718, 8.455, 5.765], [8.378, 7.651, 6.3], [4.962, 5.76, 11.445], [1.247, 4.603, 9.626], [3.227, 8.516, 6.772], [1.323, 0.118, 12.756], [8.521, 4.842, 14.2], [3.549, 1.03, 10.938], [3.613, 6.975, 6.444], [0.987, 8.223, 17.547], [4.543, 3.397, 10.594], [6.135, 9.835, 6.374], [9.376, 6.05, 10.283], [0.512, 7.299, 9.21], [7.264, 7.176, 13.344], [0.296, 9.447, 7.972], [5.799, 5.492, 6.749], [3.718, 3.03, 14.459], [1.744, 9.052, 10.578], [1.538, 0.075, 22.088], [5.372, 8.83, 21.608], [6.526, 7.108, 19.93], [0.169, 0.079, 23.56], [1.249, 7.16, 19.938], [9.375, 1.825, 23.188], [1.537, 7.075, 22.086], [9.375, 8.824, 23.19], [3.969, 3.666, 19.706], [7.444, 0.237, 16.056], [3.696, 1.9, 17.975], [9.019, 1.798, 17.79], [5.418, 7.078, 23.566], [7.674, 7.149, 18.077], [8.229, 0.075, 23.616], [5.195, 5.362, 19.537], [2.649, 1.825, 21.804], [10.358, 5.312, 19.465], [1.335, 5.299, 18.113], [7.4, 3.481, 16.169], [0.17, 7.078, 23.561], [8.229, 3.576, 23.615], [4.122, 8.824, 23.192], [6.786, 7.076, 22.093], [5.208, 2.467, 14.844], [0.122, 5.331, 21.603], [2.62, 0.191, 18.185], [7.897, 1.826, 21.804], [1.237, 10.491, 19.71], [8.925, 8.853, 17.864], [7.709, 3.623, 18.195], [1.537, 3.576, 22.087], [5.076, 8.854, 19.53], [8.229, 7.074, 23.617], [5.418, 0.077, 23.565], [7.898, 5.326, 21.803], [3.17, 3.913, 15.737], [5.099, 1.857, 19.524], [7.9, 8.825, 21.804], [5.418, 3.577, 23.567], [4.121, 5.325, 23.193], [6.392, 1.818, 17.917], [1.296, 3.494, 19.935], [4.122, 1.824, 23.193], [7.738, 10.483, 18.18], [4.027, 0.145, 19.769], [0.123, 8.83, 21.604], [5.371, 5.33, 21.609], [4.011, 7.032, 19.8], [0.169, 3.577, 23.559], [2.977, 3.576, 23.615], [3.517, 8.851, 18.117], [6.55, 5.336, 18.088], [10.328, 1.818, 19.501], [6.514, 3.53, 19.929], [6.787, 0.074, 22.093], [6.536, 0.119, 19.911], [9.237, 3.582, 19.634], [9.223, 7.02, 19.558], [2.977, 0.075, 23.615], [2.588, 7.017, 18.356], [0.122, 1.83, 21.602], [2.651, 8.826, 21.8], [9.235, 0.062, 19.667], [9.374, 5.325, 23.189], [6.786, 3.576, 22.093], [5.371, 1.831, 21.609], [2.558, 3.615, 18.244], [10.285, 0.67, 15.15], [2.976, 7.075, 23.614], [10.32, 8.765, 19.374], [2.65, 5.326, 21.802], [3.98, 5.579, 15.888], [2.633, 6.879, 16.165], [7.189, 3.632, 14.138], [5.241, 8.063, 14.743], [0.003, 6.569, 15.623], [3.864, 3.965, 13.117], [3.894, 5.376, 17.811], [7.489, 6.987, 16.029], [1.265, 8.729, 14.834], [6.397, 8.834, 18.017], [2.227, 1.44, 12.147], [10.445, 3.703, 15.9], [2.59, 1.96, 13.981], [3.826, 10.157, 14.077], [8.368, 9.598, 13.216], [6.481, 1.795, 15.982], [8.593, 0.324, 14.493], [2.013, 10.369, 14.553], [9.022, 5.271, 17.704], [9.413, 5.128, 15.766], [10.372, 1.962, 16.387], [2.241, 0.279, 16.275]]}, "structure_after_r2SCAN": {"cell_angstrom": [10.5, 10.5, 29.0], "elements": "O O Si Si O O O O O Si O O O Si Si Si O O Si O Si O O Si O Si O Si O O O O O O O Si Si O Si O Si Si Si O O O Si Si O Si O O O O Si O O Si O O O O O O Si O O O O O Si O Hf O O O O Hf Hf Hf O O O O O Hf O Hf O Hf O O O O Hf Hf O O Hf O O O Hf Hf Hf O O O O Hf O O Hf O O Hf Hf O O O O O O O O Hf O Hf O O O O Hf O O O Hf Hf O Hf O O Hf O Ga O Ti O O O O O O O Ti O O O O Ga Ga Ti O Ti Ga O", "tags": "0101110001010011111010110011101101100000001000010100000110111011010100112212122211112121211122221212111212221122211211221221111211121221222112121111111111111111111111", "positions_angstrom": [[4.548, 9.423, 6.424], [9.672, 3.414, 9.569], [1.286, 8.733, 9.033], [0.724, 3.009, 9.666], [8.057, 1.968, 13.775], [6.617, 3.869, 12.212], [8.358, 1.677, 8.594], [8.595, 7.397, 7.888], [8.01, 4.345, 7.7], [5.126, 4.263, 11.769], [7.079, 8.586, 5.935], [1.133, 2.538, 11.134], [4.397, 6.359, 8.811], [4.321, 5.8, 7.315], [5.196, 6.763, 10.12], [4.792, 8.76, 13.338], [8.251, 8.361, 10.668], [6.023, 5.411, 14.58], [6.836, 6.878, 14.455], [0.946, 1.65, 8.576], [8.34, 7.113, 9.566], [2.76, 8.645, 8.346], [5.963, 1.309, 9.837], [1.518, 7.479, 15.606], [8.089, 6.135, 5.708], [7.242, 4.876, 6.355], [6.756, 6.681, 9.678], [4.496, 1.997, 9.875], [3.428, 8.018, 12.749], [6.336, 0.711, 5.452], [4.232, 8.018, 10.482], [1.791, 6.525, 11.222], [6.229, 2.314, 7.492], [6.032, 9.067, 12.295], [1.602, 2.088, 17.498], [0.662, 1.818, 6.966], [0.393, 9.435, 6.359], [3.767, 2.085, 8.426], [6.037, 2.273, 5.894], [2.039, 2.406, 6.39], [8.977, 3.139, 8.163], [6.831, 1.205, 8.492], [2.776, 7.884, 11.253], [0.237, 0.528, 6.06], [6.647, 10.227, 7.871], [4.456, 2.57, 5.753], [3.451, 2.866, 7.009], [7.634, 8.591, 12.186], [1.895, 8.942, 5.917], [0.608, 6.007, 10.14], [9.952, 2.892, 6.881], [6.951, 3.549, 5.383], [3.434, 4.455, 7.291], [9.718, 8.455, 5.765], [8.378, 7.651, 6.3], [5.02, 5.829, 11.439], [1.263, 4.598, 9.556], [3.227, 8.516, 6.772], [1.591, 0.105, 12.575], [8.912, 4.802, 13.731], [3.634, 1.151, 10.94], [3.613, 6.975, 6.444], [1.405, 8.058, 17.184], [4.648, 3.51, 10.425], [6.135, 9.835, 6.374], [9.41, 6.005, 10.253], [0.512, 7.299, 9.21], [7.575, 7.174, 13.04], [0.296, 9.447, 7.972], [5.799, 5.492, 6.749], [4.045, 2.919, 14.323], [1.785, 9.031, 10.568], [2.066, 0.043, 21.689], [5.901, 8.797, 21.21], [7.041, 7.084, 19.538], [0.697, 0.046, 23.162], [1.771, 7.123, 19.555], [9.903, 1.792, 22.789], [2.065, 7.043, 21.688], [9.903, 8.791, 22.792], [4.502, 3.64, 19.271], [7.917, 0.205, 15.712], [4.2, 1.83, 17.572], [9.534, 1.765, 17.402], [5.946, 7.046, 23.168], [8.177, 7.106, 17.709], [8.758, 0.042, 23.217], [5.699, 5.342, 19.148], [3.178, 1.793, 21.405], [10.886, 5.269, 19.073], [1.861, 5.258, 17.73], [7.919, 3.554, 15.792], [0.698, 7.046, 23.162], [8.757, 3.543, 23.216], [4.65, 8.791, 22.793], [7.314, 7.043, 21.694], [5.534, 2.398, 14.663], [0.65, 5.298, 21.204], [3.127, 0.155, 17.853], [8.426, 1.793, 21.406], [1.765, 10.481, 19.346], [9.419, 8.802, 17.477], [8.225, 3.592, 17.838], [2.065, 3.543, 21.688], [5.581, 8.819, 19.139], [8.757, 7.042, 23.218], [5.946, 0.045, 23.166], [8.426, 5.294, 21.405], [3.552, 3.876, 15.573], [5.621, 1.825, 19.12], [8.428, 8.792, 21.406], [5.946, 3.545, 23.168], [4.65, 5.292, 22.794], [6.913, 1.831, 17.516], [1.816, 3.475, 19.56], [4.65, 1.792, 22.795], [8.252, 10.442, 17.787], [4.562, 0.107, 19.414], [0.651, 8.797, 21.205], [5.9, 5.298, 21.21], [4.516, 7.013, 19.422], [0.697, 3.544, 23.16], [3.505, 3.544, 23.216], [4.008, 8.828, 17.718], [7.068, 5.293, 17.73], [10.846, 1.805, 19.12], [7.034, 3.487, 19.551], [7.315, 0.042, 21.694], [7.065, 0.104, 19.507], [9.748, 3.546, 19.272], [9.735, 6.976, 19.186], [3.506, 0.042, 23.216], [3.092, 6.996, 17.963], [0.65, 1.798, 21.203], [3.179, 8.793, 21.402], [9.768, 0.027, 19.255], [9.902, 5.293, 22.79], [7.314, 3.543, 21.694], [5.899, 1.798, 21.21], [3.084, 3.593, 17.818], [10.669, 0.676, 14.715], [3.504, 7.042, 23.215], [10.815, 8.708, 18.982], [3.178, 5.293, 21.404], [4.408, 5.555, 15.504], [3.044, 6.823, 15.746], [7.526, 3.712, 13.781], [5.51, 7.86, 14.533], [0.408, 6.384, 15.257], [4.096, 3.87, 12.985], [4.429, 5.427, 17.412], [7.889, 6.92, 15.677], [1.461, 8.623, 14.513], [6.896, 8.793, 17.632], [2.322, 1.576, 12.102], [10.857, 3.587, 15.428], [2.857, 1.879, 13.949], [4.096, 10.03, 14.053], [8.609, 9.638, 12.89], [7.008, 1.804, 15.57], [8.972, 0.351, 14.119], [2.245, 10.247, 14.334], [9.536, 5.215, 17.332], [9.791, 4.964, 15.371], [10.913, 1.871, 16.028], [2.287, 0.119, 16.099]]}, "run_times": ["melt and quench of 2 cells with the learned potential PET-MAD, 64 runs (166 atoms): 3,446 to 5,649 s each on 4 vCPUs (AMD EPYC).", "r²SCAN relaxation, 128 runs (166 atoms): 92 to 744 s each on 16 vCPUs (AMD EPYC, Intel Xeon).", "HSE06 single point, 4 runs (166 atoms): 446 to 1,304 s each on 16 vCPUs (AMD EPYC, Intel Xeon)."]}